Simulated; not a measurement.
{"formula": "Sm2O3", "space_group": "C2/m", "property": "elastic stiffness", "method": {"name": "r²SCAN, from the stresses under strains of about 1% with the atoms relaxed, at 0 K", "program": "our DFT code", "known_error": "In our tests of r²SCAN on semiconductors and insulators without moments, the bulk modulus was typically 6% from the measured one (167 crystals), and the shear modulus 4%, mostly too high (57)."}, "notes": ["The constants are the independent ones, in Voigt's notation, with x along a and y in the plane of a and b.", "The first three moduli are a polycrystal's, as Hill's means of Reuss's and Voigt's bounds, and they give the sound speeds and the Debye temperature. The hydrostatic bulk modulus is a single crystal's, in the limit of zero pressure. The minimum conductivity is Cahill's estimate of what vibrations alone would carry in the same solid fully disordered, at high temperature, and isn't the crystal's.", "An elastically stable crystal can still have unstable vibrations.", "With 4f held in the core, any softening from those electrons' order or their response to a strain is left out. In our tests on 19 such crystals of trivalent lanthanides, eight of them elements, the bulk modulus was typically 4% from the measured one.", "The remaining notes are on the crystal's structure and ground state.", "A real form can lie above another if it is made at high pressure or temperature. DFT can also misrank two forms, as r²SCAN puts rutile above anatase, and hcp Co above bcc.", "Sm is calculated as trivalent, with its 4f electrons held in the core, so their moment and levels are left out. Its PAW file is pslibrary's, regenerated with an added f projector that was set by agreement with VASP.", "Sm's empty 4f level may really lie below the conduction band, and narrow the gap.", "The gap in r²SCAN is usually too narrow, unless a real 4f level lies inside it."], "caution": "The crystal's structure or ground state is in some doubt; see the notes after the results.", "values": {"bulk_modulus_GPa": 143, "shear_modulus_GPa": 59.9, "young_modulus_GPa": 158, "poisson_ratio": 0.32, "elastically_stable": true, "elastic_constants_GPa": {"C11": 177, "C12": 129, "C13": 79.7, "C22": 256, "C23": 99.9, "C33": 281, "C44": 35.5, "C55": 66.8, "C66": 88.0, "C15": 20.3, "C25": 18.8, "C35": -2.8, "C46": 5.8}, "density_g_per_cm3": 7.74, "hydrostatic_bulk_modulus_GPa": 139, "bulk_modulus_bounds_GPa": [139, 148], "shear_modulus_bounds_GPa": [54.8, 65.1], "universal_anisotropy_index": 1.0, "bulk_over_shear_modulus": 2.39, "young_moduli_along_x_y_z_GPa": [106, 154, 232], "linear_compressibilities_along_x_y_z_per_TPa": [4.04, 1.21, 1.97], "longitudinal_sound_speed_km_per_s": 5.37, "transverse_sound_speed_km_per_s": 2.78, "mean_sound_speed_km_per_s": 3.11, "debye_temperature_K": 376, "minimum_lattice_thermal_conductivity_W_per_m_K": 1.0}, "measured": ["The measured isotropic shear modulus is 54.8 GPa, extrapolated to zero porosity, at room temperature, on polycrystals (quoted by Suchomel, thesis, 1975).", "The measured isotropic Young's modulus is 150 GPa, extrapolated to zero porosity, at 0 °C, from a fit to published data, on polycrystals (assessed by Munro, Journal of Research of the National Institute of Standards and Technology, 2004).", "Crystals usually soften as they warm, so a modulus that is measured at room temperature tends to lie below the true one at 0 K.", "Measured on Sm2O3 (phase not stated): Debye temperature 426 K.", "Measured on Sm2O3 (phase not stated): Poisson's ratio 0.32 (293 K).", "Measured: Young's modulus 145 GPa (polycrystal, room-temperature moduli extrapolated linearly to zero porosity).", "Measured: bulk modulus 153 GPa (powder, pressure-volume equation of state).", "Measured: density 7.68 g/cm³ (monoclinic).", "Measured: density 7.43 g/cm³ (monoclinic)."], "structure": {"cell": {"a": 14.229, "b": 3.614, "c": 8.856, "beta": 99.91}, "sites": [["Sm", "4i", 0.1348, 0, 0.4879], ["Sm", "4i", 0.1904, 0, 0.1377], ["Sm", "4i", 0.4663, 0, 0.188], ["O", "2a", 0, 0, 0], ["O", "4i", 0.027, 0, 0.6558], ["O", "4i", 0.2964, 0, 0.3743], ["O", "4i", 0.3248, 0, 0.0279], ["O", "4i", 0.3712, 0, 0.7155]], "relaxed_in": "r²SCAN", "starting_structure": "a measured one from the Crystallography Open Database"}, "ground_state": {"method": "r²SCAN", "program": "our DFT code", "energy_above_hull_meV_per_atom": 14, "magnetic_order_without_4f_moments": "none"}, "notes_on_the_results": {"notes": ["The remaining notes are on the crystal's structure and ground state.", "The crystal lies 14 meV per atom above another structure of this formula, a measured one (COD 1537836) in space group Ia-3."]}, "run_times": {"this_property": ["Our DFT code, r²SCAN relaxation in a fixed cell for the elastic constants, 9 runs (15 atoms, 96 k-points): from 11 s (4 steps) to 17 s (5 steps) on 16 vCPUs (AMD EPYC), summing to 2.0 min."]}}